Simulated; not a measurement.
{"formula": "ScTiRu2", "space_group": "Fm-3m", "property": "relaxed structure and formation energy", "method": {"name": "r²SCAN", "program": "dft", "known_error": "On alloys and other crystals with few anions or none in our tests, it missed measured formation enthalpies by 0.05 eV per atom and volumes by 1.5% on average. Its competing phases and elements may have used one too. Put on one zero, their energies agreed within 0.13 meV per atom in nine of ten, but about one magnetic run in fifty ended in another state."}, "notes": ["A learned potential took the relaxation's first steps, and DFT finished it. No distortion of lower symmetry was looked for, except any that an order of spins or orbitals brings, so the crystal may be unstable against one.", "The hull is built from a list of measured and predicted phases of these elements, in the same method. Most of those were relaxed by a learned potential and then loosely by DFT, which in a few left the potential's cell as it was.", "In our tests the cohesive energies of 22 transition metals missed by 0.4 eV per atom on average, and a compound carries its elements' errors in proportion.", "The states at the Fermi level are averaged over about 0.1 eV.", "The formation energy is relative to hcp Sc (ferromagnetic in r²SCAN, unlike the real metal; the moments lower that metal by about 40 meV per Sc atom), ω-Ti (lower in r²SCAN than its usual form) and hcp Ru.", "The relaxed crystal is itself among the listed phases, one from the Materials Project."], "caution": "Some of these results are doubtful; see the notes after them.", "values": {"formation_energy_eV_per_atom": -0.702, "energy_above_hull_meV_per_atom": 23, "cohesive_energy_eV_per_atom": 6.03, "band_gap_eV": 0.0, "states_at_fermi_level_per_eV_per_atom": 0.5, "unenhanced_sommerfeld_coefficient_mJ_per_K2_per_mol_of_atoms": 1.17, "density_g_per_cm3": 8.03, "volume_Å3_per_atom": 15.25, "magnetic_order": "none", "dimensions_of_bonding": 3, "is_polar": false, "nearest_neighbours_Å": {"Sc–Ru": 2.71, "Ti–Ru": 2.71}, "neighbours": {"Sc": "8 Ru at 2.71 Å and 6 Ti at 3.12 Å", "Ti": "8 Ru at 2.71 Å and 6 Sc at 3.12 Å", "Ru": "4 Ti at 2.71 Å, 4 Sc at 2.71 Å and 6 Ru at 3.12 Å"}, "lowest_mixture_of_other_formulas": [{"formula": "ScTi2Ru3", "space_group": "P4/mmm", "share_of_atoms": 0.75, "formation_energy_eV_per_atom": -0.773, "structure_is_from": "OQMD"}, {"formula": "ScRu", "space_group": "Pm-3m", "share_of_atoms": 0.25, "formation_energy_eV_per_atom": -0.559, "structure_is_from": "the Materials Project"}], "energy_above_that_mixture_meV_per_atom": 18}, "structure": {"cell": {"a": 6.248}, "sites": [["Sc", "4a", 0, 0, 0], ["Ti", "4b", 0.5, 0.5, 0.5], ["Ru", "8c", 0.25, 0.25, 0.25]], "relaxed_in": "r²SCAN", "before_relaxation": {"source": "a calculated one from the Materials Project", "space_group": "Fm-3m", "cell": {"a": 6.258}, "sites": [["Sc", "4a", 0, 0, 0], ["Ti", "4b", 0.5, 0.5, 0.5], ["Ru", "8c", 0.25, 0.25, 0.25]]}}, "notes_on_the_results": {"notes": ["The crystal lies 23 meV per atom above another structure of this formula, one from OQMD in space group P4/mmm. That structure has a formation energy of −0.725 eV per atom and 15.3 Å³ per atom, and is listed with 4 atoms in its primitive cell. On its own mesh of k-points, that structure's gap is zero in r²SCAN.", "No lower state came from starting with parallel or opposed spins."]}, "run_times": {"relaxation_and_ground_state": ["The learned potential PET-MAD, first guess at the structure, which DFT may not use (4 atoms): 8 s on 4 vCPUs (AMD EPYC).", "r²SCAN single point, 7 runs: from 4 s (4 atoms, 5×5×5 k-mesh, spin-polarised) to 9 s (4 atoms, 8×8×8 k-mesh, spin-polarised, light settings) on 4 vCPUs (Intel Xeon), summing to 43 s.", "r²SCAN relaxation, 2 runs (4 atoms): 5 s (9×9×9 k-mesh, 5 steps) and 14 s (15×15×15 k-mesh, 4 steps) on 4 vCPUs (Intel Xeon 6975P-C).", "r²SCAN single point with band energies (4 atoms, 9×9×9 k-mesh, bands at 132 k-points): 5 s on 4 vCPUs (Intel Xeon 6975P-C).", "Together these used 5.0 vCPU-minutes."]}}